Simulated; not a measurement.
{"formula": "Ca2MgRhO6", "space_group": "C2/m", "property": "magnetocrystalline anisotropy and orbital moments", "method": {"name": "r²SCAN with spin–orbit coupling, in the projected form, by second variation", "program": "dft", "known_error": "Our tests hardly cover such a crystal, and so don't give its error. r²SCAN has no unique form for spins that can tilt. On 60 random magnets with small cells, in the DFT code but with older PAW data and coarser k-meshes, the spin–orbit part in its multicollinear form, which we trust less, differed from the projected form's by a median of 21%, and had the other sign for 6. In the projected form, second variation came within 10% of self-consistent runs for 56 of the 58 of those that had both."}, "notes": ["These values belong to the calculated collinear order, which may well not be the real one, and another order would have others.", "In the calculated order, spins are opposed in half of the Rh–Rh pairs at 5.41 Å and in all at 5.43 Å. The real crystal's pattern can be another.", "With 4d and 5d ions we have set three insulators against measurements, whose sizes are uncertain by a factor of two or three. For SrRu₂O₆ and NaOsO₃ r²SCAN gave the measured easy axis, but a smaller size, by up to about five times, or fifteen with canting left out. For (NH₄)₂ReF₆, with rubidium standing in for its ammonium, it gave about twice the size that a powder's susceptibility suggests, and the other sign.", "The anisotropy is for 0 K, and includes the dipolar energy. We haven't tested the orbital moments against measurements.", "An element's sites are numbered as they come in the structure.", "The remaining notes are on the crystal's structure and ground state.", "r²SCAN can choose the wrong magnetic order, or give one to a crystal that really has none."], "caution": "The crystal's structure or ground state is in some doubt; see the notes after the results.", "structure": {"cell": {"a": 9.363, "b": 5.431, "c": 5.482, "beta": 125.06}, "sites": [["Ca", "4i", 0.2491, 0, 0.7335], ["Mg", "2a", 0, 0, 0], ["Rh", "2d", 0, 0.5, 0.5], ["O", "4i", 0.2602, 0, 0.1663], ["O", "8j", 0.0521, 0.2543, 0.3112]], "relaxed_in": "r²SCAN", "starting_structure": "a calculated one from the Alexandria database"}, "values": {"anisotropy_constant_MJ_per_m3": 0.36, "anisotropy_energy_meV_per_magnetic_atom": 0.26, "easy_axis": "[−0.07 1 0.47]", "hard_axis": "[1 0.76 −0.15]", "direction_is_clear_of_the_known_error": null, "orbital_moments_μB": {"spins along [−0.07 1 0.47]": {"Rh": 0.009, "O1": 0.01, "O2": 0.003}, "spins along [0.43 −0.26 1]": {"Rh": 0.011, "O1": 0.001, "O2": 0.008}}}, "ground_state": {"method": "r²SCAN", "program": "dft", "energy_above_hull_meV_per_atom": 44, "magnetic_order": "antiferromagnetic"}, "notes_on_the_results": {"notes": ["These values may be far off, even in sign, since it is an insulator whose Rh has a d orbital of the minority spin that is 57% full.", "Spin–orbit coupling is added to the collinear state by second variation. In r²SCAN the spin moments within atomic spheres are Rh ±1.21; O1 ±0.20; O2 ±0.17 and ±0.14 μB. Without spin–orbit coupling, and on a rough k-mesh, the gap is about 0.3 eV.", "The easiest direction comes out as [−0.07 1 0.47]. Spins along [0.43 −0.26 1] cost 0.259 meV per magnetic atom more, and along [1 0.76 −0.15], the hardest, 0.334. The barrier between the first two is K = 0.364 MJ/m³, to within about 0.002 from the k-points and their smearing. In our tests on insulators semilocal functionals have missed by as much as this K, so which direction is easiest is in some doubt. The order has less symmetry than the crystal, and this is for the domain whose spins are reversed by the shortest step along [1 −1 0] and kept by that along [110].", "In meV per magnetic atom, the energy along [0.43 −0.26 1] less that along [−0.07 1 0.47] is made of +0.273 from spin–orbit coupling in second variation and −0.014 from the dipolar fields between the atoms (without a sample's shape). Half the change in each element's spin–orbit energy is Ca +0.002, Mg +0.000, Rh +0.217, O +0.018. That splits what two elements cause together equally between them, and would add up to the first part if second order were exact.", "Orbital moments are means over a site's atoms, projected on orthogonalised (Löwdin) atomic orbitals, in second variation, and positive where parallel to the atom's spin.", "The dipolar part is summed over the spin density of the run without spin–orbit coupling. It leaves out each atom's field on itself, taking an atom to be all the points that lie nearest to it.", "In its projected form, r²SCAN sees the spin density only along the direction that is being tested, so a tilt of the spins away from that direction has no exchange field.", "The finest k-mesh has 512 points, with a smearing of 0.05 eV. The directions are compared by their free energies at that smearing. The PAW data and the cutoff, of 594 eV, are the defaults of the DFT code.", "The remaining notes are on the crystal's structure and ground state.", "In its magnetic order, a distortion shifts atoms by up to 0.02 Å, which is averaged out in the structure that is given.", "Without a U, the gap in r²SCAN of a compound with moments on an open d shell can be several times too narrow.", "The ground state leaves out spin–orbit coupling, which is strong on Rh, and can change or remove the moments, and with them the order and any gap."]}, "run_times": {"this_property": ["r²SCAN single point (20 atoms, 64 k-points, spin-polarised): 67 s on 4 vCPUs (Intel Xeon).", "NumPy and SciPy, dipolar sum over the spin density: 21 s on 4 vCPUs (Intel Xeon).", "r²SCAN single point with force-theorem magnetic anisotropy, continued from the converged state, 2 runs (20 atoms, 64 k-points, spin-polarised): 5.0 min and 19 min (512-point k-mesh for the non-self-consistent bands) on 4 vCPUs (Intel Xeon).", "Together these used 1.7 vCPU-hours."]}}